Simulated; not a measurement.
{"formula": "LiBrF4", "space_group": "I-4", "property": "refractive index and optical absorption", "method": {"name": "r²SCAN by independent particles, moved to HSE06's gap, without excitons, local fields, phonons or spin–orbit coupling", "program": "dft", "known_error": "In our tests on 54 crystals with direct gaps over 1.2 eV, it missed the refractive index measured below the gap by 3% on average, while Abbe numbers were about a quarter too high, and absorption near the edge was often only half the measured."}, "notes": ["Local fields, which are strong in a molecule or a molecular ion, would lower the index most along its bonds, and can halve the birefringence.", "The onsets rest on HSE06's gap, which is too narrow in such halides, and leave out excitons, which lower a real edge and so take back part of that error. In our tests on five, that gap lay from 1.5 eV under the measured edge of absorption to 0.3 above it.", "Coordinates of k are in the reciprocal axes of the conventional cell.", "The remaining notes are on the crystal's structure and ground state.", "The gap of a halide in r²SCAN is typically 25 to 35% too narrow, by our tests."], "caution": "Some of these results are doubtful; see the notes after them.", "values": {"refractive_index_at_long_wavelengths": 1.61, "electronic_permittivity": 2.6, "refractive_index_at_589_nm": 1.64, "refractive_index_at_589_nm_by_polarisation": {"across c": 1.77, "along c": 1.34}, "birefringence_at_long_wavelengths": 0.396, "birefringence_at_589_nm": 0.425, "abbe_number": 34, "onset_of_direct_absorption_at_1_per_μm_eV": 5.78, "onset_above_band_gap_eV": 0.6, "onset_of_direct_absorption_at_10_per_μm_eV": 6.74, "direct_absorption_at_589_nm_per_μm": 0, "efficiency_of_an_ideal_solar_cell_0.5_μm_thick_by_direct_absorption_percent": 0.0}, "structure": {"cell": {"a": 6.43, "c": 4.38}, "sites": [["Li", "2a", 0, 0, 0], ["Br", "2c", 0, 0.5, 0.25], ["F", "8g", 0.0919, 0.2174, 0.2493]], "relaxed_in": "r²SCAN", "starting_structure": "a calculated one from the Alexandria database"}, "ground_state": {"method": "r²SCAN", "program": "dft", "energy_above_hull_meV_per_atom": 29, "magnetic_order": "none"}, "notes_on_the_results": {"notes": ["Every transition is moved up by 1.34 eV, which makes the least direct gap 5.30 eV, as in HSE06. The band gap in HSE06 is 5.19 eV, and without phonons nothing is absorbed between the two.", "The transition across r²SCAN's least direct gap, at the zone-boundary point k = (0.5, 0.5, 0), is forbidden or nearly so: its Kane energy 2|p|²/m is under 0.01 eV. The first transition at that point whose mean Kane energy is 1 eV or more lies 1.43 eV higher.", "Direct absorption that is under 1 per μm, but can still matter in a thick piece, begins at the least direct gap of 5.30 eV.", "Some polarisation reaches 1 per μm at 5.77 eV, but from 6.01 to 6.69 eV none does, and only at 7.05 eV do they all. By axis, it is first reached at 5.77 eV across c and 7.05 eV along c. In between, the strongest absorption falls back to 0.00 per μm, at 6.20 eV.", "Up to 12 eV, the mean ε₂, smoothed by 0.1 eV, has peaks of 15 at 7.2 eV and 8.5 at 9.4 eV.", "A weaker band lies below the main absorption, and the onset at 1 per μm may be either's.", "The remaining notes are on the crystal's structure and ground state.", "The crystal lies 29 meV per atom above another structure of this formula, one built by analogy with a form of LiAgF₄, in space group C2/c."]}, "run_times": {"this_property": ["HSE06 single point with band energies (6 atoms, 81 k-points, bands at 4 k-points): 12 s on 16 vCPUs (Intel Xeon).", "r²SCAN single point with independent-particle optics (6 atoms, 180 k-points, 90-point k-mesh for the optics, 39 bands, k·p interpolation between the k-points): 23 s on 4 vCPUs (Intel Xeon).", "r²SCAN single point with independent-particle optics (6 atoms, 180 k-points, 1 k-point for the optics, 12 empty bands): 9 s on 4 vCPUs (Intel Xeon).", "Together these used 5.3 vCPU-minutes."]}}